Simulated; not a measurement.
{"formula": "C28H24Cu2N6O12", "space_group": "P-1", "property": "band gap", "method": {"name": "HSE06, without phonons or spin–orbit coupling", "program": "dft", "known_error": "In our tests on nine magnetic oxides of copper, HSE06's gap was always wider than the measured one, by 1.4 eV on average."}, "notes": ["Excitations within a partly filled d shell can absorb light far below this gap.", "Coordinates of k are in the reciprocal axes of the conventional cell.", "The remaining notes are on the crystal's structure and ground state.", "r²SCAN+rVV10 can choose the wrong magnetic order, or give one to a crystal that really has none."], "caution": "The crystal's structure or ground state is in some doubt; see the notes after the results.", "values": {"band_gap_eV": 3.38, "gap_type": "indirect", "valence_top_at": "zone-boundary point k = (0, 0.5, 0)", "conduction_bottom_at": "zone-boundary point k = (0.5, 0.5, 0)", "least_direct_gap_eV": 3.53, "least_direct_gap_at": "zone-boundary point k = (0, 0, 0.5)", "sizes_of_the_largest_moments_within_atomic_spheres_μB": {"Cu": 0.75}}, "structure": {"cell": {"a": 6.66, "b": 10.282, "c": 10.766, "alpha": 69.32, "beta": 80.74, "gamma": 76.44}, "sites": [["N", "2i", 0.0272, 0.1984, 0.2392], ["N", "2i", 0.2304, 0.5832, 0.1889], ["N", "2i", 0.4231, 0.3295, 0.3262], ["H", "2i", 0.0043, 0.076, 0.8942], ["H", "2i", 0.0035, 0.8779, 0.3473], ["H", "2i", 0.0756, 0.6923, 0.5747], ["H", "2i", 0.1351, 0.7308, 0.0104], ["H", "2i", 0.1805, 0.57, 0.9085], ["H", "2i", 0.237, 0.4496, 0.7054], ["H", "2i", 0.3201, 0.4145, 0.9196], ["H", "2i", 0.361, 0.0098, 0.8945], ["H", "2i", 0.3755, 0.9506, 0.4239], ["H", "2i", 0.3756, 0.983, 0.136], ["H", "2i", 0.4048, 0.8643, 0.6707], ["H", "2i", 0.4423, 0.2084, 0.7083], ["Cu", "2i", 0.3526, 0.4123, 0.1372], ["C", "2i", 0.0611, 0.82, 0.17], ["C", "2i", 0.0649, 0.7942, 0.3042], ["C", "2i", 0.1418, 0.7112, 0.1155], ["C", "2i", 0.1508, 0.6574, 0.3847], ["C", "2i", 0.1511, 0.6154, 0.5259], ["C", "2i", 0.2373, 0.5566, 0.3207], ["C", "2i", 0.2396, 0.4817, 0.5979], ["C", "2i", 0.3351, 0.4183, 0.3954], ["C", "2i", 0.3373, 0.3796, 0.5342], ["C", "2i", 0.4349, 0.1852, 0.0242], ["C", "2i", 0.4385, 0.2415, 0.6011], ["C", "2i", 0.4643, 0.8462, 0.4715], ["C", "2i", 0.4761, 0.7986, 0.6097], ["C", "2i", 0.4934, 0.026, 0.0583], ["O", "2i", 0.0141, 0.3333, 0.1887], ["O", "2i", 0.0318, 0.8652, 0.823], ["O", "2i", 0.0979, 0.1353, 0.3491], ["O", "2i", 0.307, 0.5025, 0.9454], ["O", "2i", 0.3653, 0.2615, 0.9149], ["O", "2i", 0.4615, 0.2298, 0.1158]], "relaxed_in": "r²SCAN+rVV10", "starting_structure": "a measured one from the Crystallography Open Database"}, "ground_state": {"method": "r²SCAN+rVV10", "program": "dft", "energy_above_hull_meV_per_atom": 300, "band_gap_eV": 1.85, "magnetic_order": "antiferromagnetic", "kind_of_order_is_decided_in_this_method": false}, "notes_on_the_results": {"notes": ["The remaining notes are on the crystal's structure and ground state.", "Its volume ends 5% smaller than in the measured structure from which it began. The calculation leaves out thermal and zero-point expansion.", "The magnetic order is undecided, since the lowest states are too close to rank with confidence.", "The gap depends on the order: in r²SCAN+rVV10 and on the same k-points, another state, with a net moment of 1.0 μB per formula unit, has a gap that is 0.07 eV narrower."]}, "run_times": {"this_property": ["HSE06 single point with band energies (72 atoms, 12 k-points, bands at 5 k-points, spin-polarised): 2.2 min on 32 vCPUs (Intel Xeon)."]}}